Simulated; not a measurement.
{"series": "Core levels after adsorption of aromatic rings on hydroxylated α-Al₂O₃(0001), with 15.3 bridging OH per nm²", "what_changes": "the ring", "about": "These values are gathered from the members' own records, and the series may have further members that aren't given here. A pair of members is compared in the methods that have both. The methods disagree on it if two put it in opposite orders, each by more than any stated margin, and it's otherwise too close to tell if one is within that margin. Signs are counted likewise. A percentage is null where the mean size is within the margin. Agreement between methods doesn't show that they're right.", "quantities": [{"quantity": "N 1s binding energy from the clean face's vacuum level, in eV", "methods_and_checks": ["Plane-wave PAW DFT in VASP 6.6.1, as the difference of total energies with and without a core hole, corrected on a surface for the hole's periodic images. Each functional takes the same structure, which r²SCAN+rVV10 in our DFT code relaxed, mostly from a learned potential's proposal. Each element's binding energies are tied to one measured line, so the functionals' agreement on their size shows little, and it's their changes between members that test them. The runs have a frozen core, and on our test molecules r²SCAN's 2p shifts of Al, Si, P and S were on average 6 to 7% larger than all-electron PySCF's, by up to 0.6 eV, and some metals' were off by as large a share or more. A small shift whose initial- and final-state parts nearly cancel can be off by a larger one. A member with unlike atoms of an element gives the sort that its note names. Unless the quantity names an element, that atom can be of another element from one member to the next, as the one that binds comes first. Outside metals each face has its own zero, its vacuum level, so a change of binding energy between faces includes that of their potentials, and spectra wouldn't show it as it stands. Members can differ in their site and coverage, and their own records have the known errors."], "members": [{"member": "triazole", "note": "1s of N in triazole (which has no bond to the surface), bonded to H, C and N", "r²SCAN": 405.46, "HSE06": 405.5, "PBEsol": 405.49}, {"member": "benzotriazole", "note": "1s of N in benzotriazole (which has no bond to the surface), bonded to H, N and C; its sort is unchecked against measurements", "r²SCAN": 405.15, "HSE06": 405.21, "PBEsol": 405.18}], "agreement": {"margin": 0.1, "all methods": {"on_each_member's_sign": {"agree": 2, "disagree": 0}, "on_each_pair's_order": {"agree": 1, "disagree": 0}}, "HSE06 against r²SCAN": {"on_each_member's_sign": {"agree": 2, "disagree": 0}, "on_each_pair's_order": {"agree": 1, "disagree": 0}, "mean_difference": 0.05, "mean_absolute_difference_as_percent_of_the_mean_size": 0.0, "mean_absolute_difference_in_changes_between_members_as_percent_of_their_mean_size": 6.5}, "PBEsol against r²SCAN": {"on_each_member's_sign": {"agree": 2, "disagree": 0}, "on_each_pair's_order": {"agree": 1, "disagree": 0}, "mean_difference": 0.03, "mean_absolute_difference_as_percent_of_the_mean_size": 0.0, "mean_absolute_difference_in_changes_between_members_as_percent_of_their_mean_size": 0.0}}}, {"quantity": "shift of the named atom's line from the free molecule's, in eV", "methods_and_checks": ["Plane-wave PAW DFT in VASP 6.6.1, as the difference of total energies with and without a core hole, corrected on a surface for the hole's periodic images. Each functional takes the same structure, which r²SCAN+rVV10 in our DFT code relaxed, mostly from a learned potential's proposal. Each element's binding energies are tied to one measured line, so the functionals' agreement on their size shows little, and it's their changes between members that test them. The runs have a frozen core, and on our test molecules r²SCAN's 2p shifts of Al, Si, P and S were on average 6 to 7% larger than all-electron PySCF's, by up to 0.6 eV, and some metals' were off by as large a share or more. A small shift whose initial- and final-state parts nearly cancel can be off by a larger one. A member with unlike atoms of an element gives the sort that its note names. Unless the quantity names an element, that atom can be of another element from one member to the next, as the one that binds comes first. Outside metals each face has its own zero, its vacuum level, so a change of binding energy between faces includes that of their potentials, and spectra wouldn't show it as it stands. Members can differ in their site and coverage, and their own records have the known errors."], "members": [{"member": "triazole", "note": "1s of N in triazole (which has no bond to the surface), bonded to H, C and N; counted from free triazole's N bonded to H, C and N", "r²SCAN": -2.18, "HSE06": -2.18, "PBEsol": -2.21}, {"member": "benzotriazole", "note": "1s of N in benzotriazole (which has no bond to the surface), bonded to H, N and C; counted from free benzotriazole's N bonded to H, C and N; its sort is unchecked against measurements", "r²SCAN": -1.77, "HSE06": -1.76, "PBEsol": -1.8}], "agreement": {"margin": 0.1, "all methods": {"on_each_member's_sign": {"agree": 2, "disagree": 0}, "on_each_pair's_order": {"agree": 1, "disagree": 0}}, "HSE06 against r²SCAN": {"on_each_member's_sign": {"agree": 2, "disagree": 0}, "on_each_pair's_order": {"agree": 1, "disagree": 0}, "mean_difference": 0.005, "mean_absolute_difference_as_percent_of_the_mean_size": 0.3, "mean_absolute_difference_in_changes_between_members_as_percent_of_their_mean_size": 2.4}, "PBEsol against r²SCAN": {"on_each_member's_sign": {"agree": 2, "disagree": 0}, "on_each_pair's_order": {"agree": 1, "disagree": 0}, "mean_difference": -0.03, "mean_absolute_difference_as_percent_of_the_mean_size": 1.5, "mean_absolute_difference_in_changes_between_members_as_percent_of_their_mean_size": 0.0}}}, {"quantity": "C 1s binding energy from the clean face's vacuum level, in eV", "methods_and_checks": ["Plane-wave PAW DFT in VASP 6.6.1, as the difference of total energies with and without a core hole, corrected on a surface for the hole's periodic images. Each functional takes the same structure, which r²SCAN+rVV10 in our DFT code relaxed, mostly from a learned potential's proposal. Each element's binding energies are tied to one measured line, so the functionals' agreement on their size shows little, and it's their changes between members that test them. The runs have a frozen core, and on our test molecules r²SCAN's 2p shifts of Al, Si, P and S were on average 6 to 7% larger than all-electron PySCF's, by up to 0.6 eV, and some metals' were off by as large a share or more. A small shift whose initial- and final-state parts nearly cancel can be off by a larger one. A member with unlike atoms of an element gives the sort that its note names. Unless the quantity names an element, that atom can be of another element from one member to the next, as the one that binds comes first. Outside metals each face has its own zero, its vacuum level, so a change of binding energy between faces includes that of their potentials, and spectra wouldn't show it as it stands. Members can differ in their site and coverage, and their own records have the known errors."], "members": [{"member": "triazole", "note": "1s of C in triazole (which has no bond to the surface), bonded to H and 2 N; the mean of 1 at 290.84 and 1 at 291.27 in r²SCAN", "r²SCAN": 291.06, "HSE06": 291.15, "PBEsol": 291.04}, {"member": "benzotriazole", "note": "1s of C in benzotriazole (which has no bond to the surface), bonded to N and 2 C; the mean of 1 at 290.05 and 1 at 290.46 in r²SCAN; its sort is unchecked against measurements", "r²SCAN": 290.26, "HSE06": 290.33, "PBEsol": 290.32}], "agreement": {"margin": 0.1, "all methods": {"on_each_member's_sign": {"agree": 2, "disagree": 0}, "on_each_pair's_order": {"agree": 1, "disagree": 0}}, "HSE06 against r²SCAN": {"on_each_member's_sign": {"agree": 2, "disagree": 0}, "on_each_pair's_order": {"agree": 1, "disagree": 0}, "mean_difference": 0.08, "mean_absolute_difference_as_percent_of_the_mean_size": 0.0, "mean_absolute_difference_in_changes_between_members_as_percent_of_their_mean_size": 2.5}, "PBEsol against r²SCAN": {"on_each_member's_sign": {"agree": 2, "disagree": 0}, "on_each_pair's_order": {"agree": 1, "disagree": 0}, "mean_difference": 0.02, "mean_absolute_difference_as_percent_of_the_mean_size": 0.0, "mean_absolute_difference_in_changes_between_members_as_percent_of_their_mean_size": 10.0}}}]}